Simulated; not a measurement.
{"formula": "LaCuTe2", "space_group": "P2_1/c", "property": "refractive index and optical absorption", "method": {"name": "r²SCAN+rVV10 by independent particles, moved to HSE06's gap, without excitons, local fields, phonons or spin–orbit coupling", "program": "dft", "known_error": "In our tests on 54 crystals with direct gaps over 1.2 eV, it missed the refractive index measured below the gap by 3% on average, while Abbe numbers were about a quarter too high, and absorption near the edge was often only half the measured."}, "notes": ["The onsets share the error of HSE06's gap. In our tests on 80 compounds of Cu or Ag, HSE06 missed the measured gap by 0.35 eV on average, and was usually too narrow.", "Coordinates of k are in the reciprocal axes of the conventional cell.", "The remaining notes are on the crystal's structure and ground state.", "r²SCAN+rVV10 puts Cu's and Ag's filled d levels too high, so such a compound's gap is typically 0.6 to 1.1 eV too narrow, and can close.", "With spin–orbit coupling a gap in r²SCAN+rVV10 is usually too narrow, so it needn't be nearer the real one than the gap without."], "caution": "Some of these results are doubtful; see the notes after them.", "values": {"refractive_index_at_long_wavelengths": 3.38, "electronic_permittivity": 11.4, "refractive_index_at_589_nm": 3.75, "refractive_index_at_589_nm_by_polarisation": {"along b": 3.48, "perpendicular to the bc plane": 3.5, "along c": 4.24}, "birefringence_at_long_wavelengths": 0.065, "birefringence_at_589_nm": 0.76, "abbe_number": null, "onset_of_direct_absorption_at_1_per_μm_eV": 1.2, "onset_above_band_gap_eV": 0.77, "onset_of_direct_absorption_at_10_per_μm_eV": 1.75, "direct_absorption_at_589_nm_per_μm": 17, "efficiency_of_an_ideal_solar_cell_0.5_μm_thick_by_direct_absorption_percent": 7.9}, "structure": {"cell": {"a": 7.117, "b": 7.858, "c": 8.67, "beta": 108.22}, "sites": [["La", "4e", 0.2224, 0.2056, 0.0545], ["Cu", "4e", 0.2535, 0.7469, 0.3244], ["Te", "4e", 0.0089, 0.004, 0.2811], ["Te", "4e", 0.4386, 0.6911, 0.6214]], "relaxed_in": "r²SCAN+rVV10", "starting_structure": "a calculated one from the Alexandria database"}, "ground_state": {"method": "r²SCAN+rVV10", "program": "dft", "energy_above_hull_meV_per_atom": 102, "magnetic_order": "none"}, "notes_on_the_results": {"notes": ["Every transition is moved up by 0.38 eV, which makes the least direct gap 0.66 eV, as in HSE06. The band gap in HSE06 is 0.43 eV, and without phonons nothing is absorbed between the two.", "The transition across r²SCAN+rVV10's least direct gap, at the zone-boundary point k = (0.5, 0, 0), is weak: its Kane energy 2|p|²/m is 0.24 eV, as a mean over polarisations. The first transition at that point whose mean Kane energy is 1 eV or more lies 1.04 eV higher.", "Direct absorption that is under 1 per μm, but can still matter in a thick piece, begins at the least direct gap of 0.66 eV.", "Some polarisation reaches 1 per μm at 0.68 eV, and at 1.36 eV all of them do, a spread of 0.68 eV. The first polarisation lies along b and the last at 5° from c, 90° apart. In between, the strongest absorption falls back to 0.95 per μm, at 1.07 eV.", "Up to 8 eV, the mean ε₂, smoothed by 0.1 eV, has a peak of 13 at 3.3 eV.", "Light of 589 nm lies above the direct gap, so the index there is the real part of a complex one, which we haven't tested and which can change fast with the wavelength. The mean index doesn't rise from 656 nm to 486, where it is 3.96 and 3.92, so it has no Abbe number.", "Sunlight (AM1.5G) offers 66.8 mA/cm² above the band gap of 0.43 eV, of which a film 500 nm thick on a mirror, with no reflection at its front, absorbs 48.8 by direct transitions. With only the radiative loss of a perfect absorber with that gap, a film's efficiency would be 7.9%. That is as uncertain as the absorption near the edge.", "The shift exceeds the gap that it corrects, so the strength of the absorption near the edge is uncertain. If p, d or f levels of Te form a band edge, spin–orbit coupling mixes them, which can brighten a weak or forbidden transition, though not one that parity forbids, and can shrink the spread between polarisations. r²SCAN+rVV10 misplaces the f levels of La, so the transitions from or to them are unreliable.", "Spin–orbit coupling, which is left out, narrows the band gap by 0.22 eV, but hardly changes the least direct one. A solar cell's efficiency could be far from this one.", "The remaining notes are on the crystal's structure and ground state.", "Another structure of this formula, one built by analogy with a form of LaCuSe₂, in space group P2_1/c too but with its atoms arranged differently, lies 56 meV per atom below the crystal."]}, "run_times": {"this_property": ["HSE06 single point with band energies, 2 runs (16 atoms, 36 k-points, bands at 5 k-points): 38 to 44 s each on 32 vCPUs (AMD EPYC).", "HSE06 single point (16 atoms, 36 k-points): 26 s on 32 vCPUs (AMD EPYC).", "r²SCAN+rVV10 single point with independent-particle optics (16 atoms, 72 k-points, 36-point k-mesh for the optics, 254 bands, k·p interpolation between the k-points): 49 s on 16 vCPUs (AMD EPYC).", "r²SCAN+rVV10 single point with independent-particle optics (16 atoms, 72 k-points, 1 k-point for the optics, 69 empty bands): 30 s on 16 vCPUs (AMD EPYC).", "Together these used 79 vCPU-minutes."]}}